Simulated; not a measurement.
{"formula": "Pb2O3", "space_group": "Pmn2_1", "property": "spin–orbit splittings at the band edges", "method": {"name": "r²SCAN with spin–orbit coupling", "program": "dft", "known_error": "In our tests on 11 semiconductors with no atom heavier than tellurium, r²SCAN's split-off energies were typically 5% under the measured ones (in Carrier and Wei, arXiv:cond-mat/0403409), while its gaps are usually too narrow, and its spin splittings have had only one test against measurement (Sakano et al., arXiv:1205.3005)."}, "notes": ["The bands, and so the gap, were made self-consistent with spin–orbit coupling, with no atom moved.", "Coordinates of k are in the reciprocal axes of the conventional cell."], "caution": "Some of these results are doubtful; see the notes after them.", "structure": {"cell": {"a": 3.529, "b": 7.31, "c": 5.673}, "sites": [["Pb", "2a", 0, 0.0997, 0], ["Pb", "2a", 0, 0.386, 0.4788], ["O", "2a", 0, 0.4066, 0.0392], ["O", "2a", 0, 0.8537, 0.2573], ["O", "2a", 0, 0.8619, 0.7504]], "relaxed_in": "r²SCAN", "starting_structure": "a calculated one from the Alexandria database"}, "values": {"r²SCAN_gap_without_the_coupling_eV": 0.43, "r²SCAN_gap_with_the_coupling_eV": 0.42, "valence_top_at": "near k = (0.24, 0, 0.49)", "conduction_bottom_at": "zone-boundary point k = (0, 0.5, 0)", "valence_spin_splitting_meV": 2, "conduction_spin_splitting_meV": 0, "conduction_spin_splitting_coefficient_α_eV_Å": 0.09}, "ground_state": {"method": "r²SCAN", "program": "dft", "energy_above_hull_meV_per_atom": 93, "magnetic_order": "none"}, "notes_on_the_results": {"notes": ["r²SCAN's gap with the coupling, 0.42 eV, is well under HSE06's with spin–orbit coupling, 0.88, which can make the spin splittings many times too large.", "Without the coupling, neither edge is a threefold level that lies clear of the other bands, so no split-off energy is given.", "Spins at the valence edge: the band's two branches lie 2.2 meV apart. The edge is a valley away from the k-points at which time reversal makes them meet, so it has no linear coefficient. Of such points the band comes nearest to the edge at the zone-boundary point k = (0.5, 0.5, 0.5), 55 meV lower, near which its branches part by 2αk, with α of 0.14 eV Å along [0 0 1] and next to nothing across it.", "Spins at the conduction edge: the band's two branches lie within 1 meV of each other. Near the zone-boundary point k = (0, 0.5, 0) they part by 2αk, with a linear coefficient α of 0.09 eV Å along [1 0 0] and next to nothing across it. The spins keep mostly to one axis, along [0 1 0]. Their component along it makes up 93% of their squared length, with each direction of k weighted by its splitting squared. Rashba's pattern makes up 24% of the spins' squared length, with the same weights.", "The remaining notes are on the crystal's structure and ground state.", "Another structure of this formula, one from the Materials Project in space group P2_1/c, lies 85 meV per atom below the crystal.", "In r²SCAN, a gap as narrow as this crystal's is often half the real one, or less."]}, "run_times": {"this_property": ["r²SCAN+SOC single point with band energies (10 atoms, 96 k-points, with a search for the band edges over many further k-points): 24 s on 16 vCPUs (AMD EPYC)."]}}